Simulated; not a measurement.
{"formula": "Na4Zn2GeSi", "space_group": "Amm2", "property": "Bader charges", "method": {"name": "r²SCAN, with Bader's analysis of the density", "program": "our DFT code", "known_error": "In our tests on over 100 crystals, our DFT code's and VASP's mean charges of an element differed by 0.01 e in the median, and by about 0.3 e at most, in perchlorates, where our DFT code's match a calculation with all the electrons."}, "notes": ["A Bader charge is not an oxidation state: in a salt it's usually smaller, and in an alloy it also counts how the atoms share the space.", "Our own script averages the atoms' charges, and gives any maximum of the density on a bond between two like atoms of a non-metal or metalloid to those atoms.", "Electrons between the atoms, as in an electride, count as an atom's unless the density has a maximum there."], "caution": "The crystal's structure or ground state is in some doubt; see the notes after the results.", "values": {"mean_charges_e": {"Na": 0.8, "Zn": -0.26, "Ge": -1.38, "Si": -1.29}, "mean_basin_volumes_Å3": {"Na": 10.8, "Zn": 26.5, "Ge": 43.3, "Si": 42.5}}, "structure": {"cell": {"a": 5.423, "b": 9.13, "c": 7.352}, "sites": [["Na", "4d", 0, 0.1739, 0], ["Na", "4e", 0.5, 0.1739, 0.2834], ["Zn", "4c", 0.2507, 0, 0.6443], ["Ge", "2a", 0, 0, 0.3752], ["Si", "2b", 0.5, 0, 0.9059]], "relaxed_in": "r²SCAN", "starting_structure": "a calculated one from the Open Quantum Materials Database"}, "ground_state": {"method": "r²SCAN", "program": "our DFT code", "energy_above_hull_meV_per_atom": 0, "magnetic_order": "none"}, "notes_on_the_results": {"notes": ["The remaining notes are on the crystal's structure and ground state.", "The ground state's bands, in r²SCAN, touch or overlap only slightly, and that functional can close a real gap."]}, "run_times": {"this_property": ["Our DFT code, r²SCAN single point with Bader charges (8 atoms, 490 k-points): 41 s on 4 vCPUs (Intel Xeon)."]}}